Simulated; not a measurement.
{"formula": "BaRuRhGe2", "space_group": "I-4m2", "property": "Mössbauer parameters", "of": {"nucleus": "99Ru"}, "method": {"name": "r²SCAN", "program": "dft", "known_error": "In our tests its isomer shifts missed 11 measured ones by 0.06 mm/s on average, of a range of 1.9."}, "notes": ["The parameters are for atoms at rest. Velocities are for the γ ray of 89.4 keV. The coupling is eQVzz, for the excited level's tabulated quadrupole moment Q of +231 mb (Stone, IAEA, INDC(NDS)-0833, 2021).", "The isomer shift is against Ru metal, from the density at the nucleus by a straight line that is fitted to the measured shifts of 11 sites. Four of those are complex ions, which we calculated in salts of our own choice. We haven't compared this nucleus's calculated couplings with measured ones."], "values": {"sites": {"Ru": {"isomer_shift_mm_per_s": -0.5, "quadrupole_coupling_mm_per_s": 0.21, "Vzz_1e21_V_per_m2": 2.73, "asymmetry": 0, "Vzz_axis": "along c"}}}, "structure": {"cell": {"a": 4.291, "c": 11.485}, "sites": [["Ba", "2a", 0, 0, 0], ["Ru", "2c", 0, 0.5, 0.25], ["Rh", "2d", 0, 0.5, 0.75], ["Ge", "4e", 0, 0, 0.349]], "relaxed_in": "r²SCAN", "starting_structure": "a calculated one from the Alexandria database"}, "ground_state": {"method": "r²SCAN", "program": "dft", "energy_above_hull_meV_per_atom": 0, "magnetic_order": "none"}, "notes_on_the_results": {"notes": ["By Löwdin's projections, Ru's d orbitals hold 7.50 electrons, and dxy + dx²−y² − (dxz + dyz)/2 − dz² is −0.24, with z along the axis of Vzz. These counts move charge from anions to cations, so they compare only between sites with like neighbours, and to about 0.03 electron. A positive imbalance makes Vzz more positive, but uneven p orbitals, which aren't counted, often outweigh it."]}, "run_times": {"this_property": ["r²SCAN single point with electric field gradients, 2 runs (5 atoms): 36 s (1,944 k-points) and 63 s (4,000 k-points) on 4 vCPUs (AMD EPYC).", "r²SCAN single point (5 atoms, 864 k-points): 22 s on 4 vCPUs (AMD EPYC).", "Together these used 8.1 vCPU-minutes."]}}